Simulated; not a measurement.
{"formula": "EuPd2Si2", "space_group": "I4/mmm", "property": "the optical frequencies, with the atoms that move in each", "method": {"name": "lattice dynamics at Γ, starting from the crystal as relaxed in HSE06", "program": "our DFT code", "run_in": "HSE06", "as_run": ["Our DFT code calculated the vibrations at Γ from displacements in HSE06, for the relaxed crystal, in its magnetic order. No second code here has checked a metal's vibrations in a hybrid."], "in_general": "The harmonic frequencies at the zone centre of the primitive cell are calculated in the ground state's own method and magnetic order, for a metal or an insulator. They leave out the longitudinal shift, anharmonicity and the rest of the zone, so they can't show that a crystal is stable. Against 15 or more crystals' measurements, r²SCAN's and HSE06's highest frequency was typically 2 or 3% off, more if soft. Our DFT code gives the force constants, or VASP the forces on displaced atoms, from which our own scripts take them. The scripts impose the crystal's symmetry and the acoustic sum rule, and find the modes."}, "values": {"lowest_optical_vibration_at_Γ_in_cm⁻¹": 103, "highest_vibration_at_Γ_without_the_longitudinal_shift_in_cm⁻¹": 331}, "structure": {"cell": {"a": 4.271, "c": 9.894}, "sites": [["Eu", "2a", 0, 0, 0], ["Pd", "4d", 0, 0.5, 0.25], ["Si", "4e", 0, 0, 0.3752]], "relaxed_in": "HSE06", "starting_structure": "a calculated one from the Materials Project"}, "notes_on_the_results": {"notes": ["Our DFT code calculated the vibrations at Γ from displacements in HSE06, for the relaxed crystal, in its magnetic order. No second code here has checked a metal's vibrations in a hybrid.", "Optical vibrations at Γ in cm⁻¹, each with the element that has the largest share of its kinetic energy: 103 (×2, 93% Pd), 109 (×2, 62% Eu), 116 (100% Pd), 135 (64% Eu), 257 (81% Si), 273 (×2, 85% Si), 286 (×2, 93% Si), 331 (100% Si).", "Each element's frequency in cm⁻¹, if one of its atoms moved in every primitive cell, all in step, with the other atoms held, as a root mean square over sites and directions: Eu 99, Pd 122 and Si 272. The root mean square of all the frequencies at Γ, with the three acoustic ones as zero, is 194 cm⁻¹."]}, "run_times": {"this_calculation": ["Our DFT code, HSE06 finite-difference Γ-point phonons with their ground state (10 atoms, 486 k-points, spin-polarised): 1.7 h on 32 vCPUs (AMD EPYC).", "Our DFT code, r²SCAN single point with band energies (10 atoms, 486 k-points, bands at 126 k-points, spin-polarised): 11 s on 16 vCPUs (AMD EPYC).", "Together these used 54 vCPU-hours."]}}